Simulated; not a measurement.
{"formula": "Mg3HfPt2", "space_group": "Pmc2_1", "property": "Bader charges", "method": {"name": "r²SCAN, with Bader's analysis of the density", "program": "our DFT code", "known_error": "In our tests on over 100 crystals, our DFT code's and VASP's mean charges of an element differed by 0.01 e in the median, and by about 0.3 e at most, in perchlorates, where our DFT code's match a calculation with all the electrons."}, "notes": ["Sites are numbered by element in the order of the structure's list, and are given only where an element's atoms differ by 0.05 e or more.", "A Bader charge is not an oxidation state: in a salt it's usually smaller, and in an alloy it also counts how the atoms share the space.", "Our own script averages the atoms' charges, and gives any maximum of the density on a bond between two like atoms of a non-metal or metalloid to those atoms.", "Electrons between the atoms, as in an electride, count as an atom's unless the density has a maximum there.", "The values leave out spin–orbit coupling."], "structure": {"cell": {"a": 4.195, "b": 8.179, "c": 6.452}, "sites": [["Mg", "2a", 0, 0.0832, 0], ["Mg", "2a", 0, 0.2943, 0.4024], ["Mg", "2b", 0.5, 0.1866, 0.6864], ["Hf", "2b", 0.5, 0.4218, 0.0755], ["Pt", "2a", 0, 0.3966, 0.796], ["Pt", "2b", 0.5, 0.1329, 0.2735]], "relaxed_in": "r²SCAN", "starting_structure": "a calculated one from the Alexandria database"}, "values": {"mean_charges_e": {"Mg": 1.54, "Hf": 1.67, "Pt": -3.15}, "charges_of_unlike_sites_e": {"Pt1": -3.06, "Pt2": -3.23}, "mean_basin_volumes_Å3": {"Mg": 6.3, "Hf": 15.2, "Pt": 38.4}}, "ground_state": {"method": "r²SCAN", "program": "our DFT code", "energy_above_hull_meV_per_atom": 47, "magnetic_order": "none"}, "run_times": {"this_property": ["Our DFT code, r²SCAN single point with Bader charges (12 atoms, 400 k-points): 1.9 min on 4 vCPUs (Intel Xeon)."]}}